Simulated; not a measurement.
{"formula": "VMnPd6", "space_group": "P4/mmm", "property": "plasma frequency and Fermi velocity", "method": {"name": "r²SCAN", "program": "The DFT code and BoltzTraP2 26.3.1", "known_error": "In our tests on 28 metals, its plasma frequencies missed the measured ones by 13% in the median and were mostly too high, most of all in the magnets Fe and FeSn, at 1.7 and 2.6 times the measured."}, "notes": ["BoltzTraP2 interpolated the bands from 10625 irreducible k-points. The sums over the Fermi surface are at 300 K, without spin–orbit coupling. The plasma frequency is Drude's, unscreened. All electrons are taken to have one mean free path λ, which isn't calculated. Correlations that make electrons heavier are left out.", "These are the figures of the magnetic order that is given, and can change much with that order.", "The remaining notes are on the crystal's structure and ground state.", "r²SCAN can give a metal moments that are too large, or that the real one lacks, and can choose the wrong order."], "structure": {"cell": {"a": 3.888, "c": 7.784}, "sites": [["V", "1a", 0, 0, 0], ["Mn", "1b", 0, 0, 0.5], ["Pd", "1c", 0.5, 0.5, 0], ["Pd", "1d", 0.5, 0.5, 0.5], ["Pd", "4i", 0, 0.5, 0.2448]], "relaxed_in": "r²SCAN", "starting_structure": "a calculated one from the Alexandria database"}, "values": {"plasma_frequency_eV": 3.5, "rms_fermi_velocity_1e5_m_per_s": 3.23, "resistivity_times_mean_free_path_1e-16_ohm_m2": 14.5, "lowest_plasma_frequency_eV": 2.19, "highest_plasma_frequency_eV": 3.99, "resistivity_times_mean_free_path_along_best_axis_1e-16_ohm_m2": 11.8, "resistivity_times_mean_free_path_along_worst_axis_1e-16_ohm_m2": 26.6}, "ground_state": {"method": "r²SCAN", "program": "dft", "energy_above_hull_meV_per_atom": 0, "magnetic_order": "antiferromagnetic"}, "notes_on_the_results": {"notes": ["The plasma frequency is 3.99 eV in the ab plane and 2.19 along c, with a root mean square of 3.50. On their own k-mesh, these sums have 0.66 states per eV and atom at the Fermi level.", "The resistivity times λ is 11.8 × 10⁻¹⁶ Ω m² in the ab plane and 26.6 along c, with a harmonic mean of 14.5."]}, "run_times": {"this_property": ["r²SCAN single point with band energies, 76 runs (16 atoms, 392 k-points, spin-polarised): from 33 s (bands at 40 k-points) to 84 s (bands at 277 k-points) on 16 vCPUs (AMD EPYC), summing to 69 min.", "BoltzTraP2, band interpolation and Boltzmann transport, 5 runs (16 atoms, 32 bands): from 7 s (40 irreducible k-points) to 38 s (1,443 irreducible k-points) on 4 vCPUs (AMD EPYC), summing to 70 s.", "BoltzTraP2, band interpolation and Boltzmann transport, 2 runs (16 atoms, 32 bands): 1.7 min (3,888 irreducible k-points) and 10 min (10,625 irreducible k-points) on 32 vCPUs (AMD EPYC).", "Together these used 25 vCPU-hours."]}}